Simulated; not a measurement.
{"material": "amorphous SiO₂/largely crystalline HfO₂ with an oxide layer of 75% Pr and 25% Zr", "family": "dipole layers between amorphous silica and largely crystalline hafnia", "design": {"dopant": "Zr", "codopant": "Pr", "share": 75}, "added_cations_1e14_per_cm2": {"Pr": 5.44, "Zr": 1.81}, "method": "Learned potentials made this structure. NEP89 quenched the two films, and PET-MAD relaxed them, and then, with every mass set to 25 u, melted the middle of the stack at 5000 K, held it at 3200 K for 4.5 ps, cooled it to 1400 K in 9 ps and then to 100 K, and relaxed it. r²SCAN in our DFT code at 500 eV (PAW, Γ point, dipole correction) then relaxed it for up to 12 steps, towards 0.12 eV/Å. Atoms tagged 0 stayed where the potentials put them, and those tagged 2 moved as one body. The undoped stacks' and crystalline oxides' values were calculated beforehand in our DFT code, with the same PAW files. A threshold shift is the vacuum step of a blank, which is the same stack with a layer of HfO₂, less this stack's. The learned potential is poor for open 4f shells, so it melted La in place of Pr, and only the DFT relaxation tells the two apart. There Pr is trivalent, with its 4f electrons held in the core, so their levels are left out of the gap.", "check_against_measurements": "This method missed its check: for six elements, differences between mean shifts were 0.32 V off, where 0.25 was allowed and predicting no change gives 0.44. That supports a large change's direction, and not its size. The other quantities are unchecked. No measured shift was compared for Pr. No measured shift was compared for Zr.", "limits": "There is no silicon channel, gate metal or fixed charge, and the layer was put at the interface by hand. The potentials have no explicit long-range electrostatics. PET-MAD's energies favour large dipoles more than r²SCAN's do, so it probably exaggerates differences between layers. The slab's free faces can set its gap. The melt's height is fixed by an assumed volume for each oxide, which the added thickness mostly repeats.", "note": "This is one small glass. Its step scatters from glass to glass by 0.6 to 1.2 V, depending on the layer, so only the mean of many is a prediction. A state's shares are as our DFT code divides it among the atoms, and another division would give other shares.", "caution": "Some of these results are doubtful; see the notes after them.", "zero_of_the_shifts": "The blank only adds HfO₂ to HfO₂, which should shift nothing, yet its vacuum step lies 0.26 ± 0.05 V from that of the stack with no layer, for an unknown cause. So the zero of these shifts is unsure by about that much, and those from the blank were mostly more negative than the measured ones.", "threshold_shift_of_all_cells_V": {"mean": -0.411, "standard_error": 0.062, "cells": 128, "mean_from_the_stack_with_no_layer": -0.146}, "r2SCAN": {"vacuum_step_hafnia_less_silica_eV": -0.986, "slab_gap_eV": 4.346, "highest_filled_state_shares": {"Si": 0.0, "O": 0.94, "Hf": 0.05, "Pr": 0.01, "Zr": 0.0}, "lowest_empty_state_shares": {"Si": 0.0, "O": 0.39, "Hf": 0.61, "Pr": 0.0, "Zr": 0.0}, "threshold_shift_V": -0.541, "largest_force_left_eV_per_angstrom": 0.059, "dopants": {"Pr": {"effective_coordination_number": 6.29, "oxygen_bond_angstrom": 2.465, "share_of_its_oxygens_on_Si": 0.52, "share_of_its_oxygens_on_Hf": 0.59}, "Zr": {"effective_coordination_number": 5.6, "oxygen_bond_angstrom": 2.105, "share_of_its_oxygens_on_Si": 0.5, "share_of_its_oxygens_on_Hf": 0.33}}, "Si_O_Si_bridges": 39, "oxygens_on_one_Si": 18, "O_O_bonds": 0}, "structure_from_the_learned_potentials": {"cell_angstrom": [10.5, 10.5, 29.0], "elements": "Si O O O O O O O O O Si O Si O O Si Si Si O O O O Si O O O O O Si O O Si O O O Si Si O O O O O O O O Si O Si O O Si Si Si O Si Si Si Si O O Si O O Si O O O Si O O Si O O O Hf Hf Hf O O Hf Hf O O O O Hf O O O Hf O O Hf O O O Hf O O Hf Hf Hf O Hf O O O O Hf O Hf O O O Hf Hf O O O O Hf O Hf O Hf O O O O Hf O O O O O O O Hf O O O O Hf Hf Pr O O O O Pr O O Pr Pr O Pr O Zr O O O Pr O O Zr", "tags": "101111111000101100001001001001001111110001001000101111111000110011000111211211111111222211121212121221211221222221112122212122121222112111211222111111111111111111111", "positions_angstrom": [[6.265, 6.464, 13.165], [1.604, 3.578, 8.451], [8.922, 1.651, 9.576], [2.12, 1.736, 11.691], [9.233, 8.058, 11.668], [8.423, 9.6, 9.558], [7.551, 1.899, 11.892], [6.44, 6.986, 11.607], [5.304, 8.966, 10.351], [5.848, 6.997, 8.814], [1.526, 3.075, 6.918], [8.261, 9.441, 5.187], [8.974, 2.082, 11.139], [1.726, 1.472, 6.853], [8.363, 9.778, 15.963], [1.47, 8.361, 13.326], [8.939, 3.014, 5.833], [4.393, 4.19, 6.86], [9.164, 0.213, 7.31], [5.529, 4.785, 5.802], [4.105, 0.794, 10.331], [5.599, 0.946, 6.016], [9.341, 0.075, 5.693], [5.895, 6.288, 16.558], [7.541, 5.536, 7.372], [2.897, 3.779, 6.255], [4.567, 2.652, 12.289], [0.413, 10.182, 5.431], [8.28, 0.438, 8.631], [0.14, 7.713, 13.994], [4.138, 5.215, 8.093], [7.196, 8.347, 5.819], [4.121, 6.554, 10.909], [9.158, 1.504, 17.198], [0.938, 0.134, 9.939], [1.057, 0.502, 11.49], [1.365, 9.235, 9.238], [7.439, 5.305, 13.203], [1.435, 9.415, 7.671], [3.192, 10.084, 5.782], [8.231, 4.339, 5.13], [10.131, 1.144, 11.93], [5.116, 2.912, 7.556], [6.744, 0.899, 8.346], [8.464, 6.906, 9.501], [7.1, 5.345, 5.812], [7.702, 2.66, 6.857], [7.386, 6.855, 8.315], [2.864, 8.963, 9.766], [7.171, 6.848, 5.132], [2.862, 4.468, 9.126], [5.423, 7.348, 10.397], [3.641, 2.146, 11.095], [9.391, 3.562, 11.73], [4.215, 9.873, 9.59], [9.19, 8.265, 10.101], [9.152, 0.713, 15.77], [1.708, 10.411, 6.414], [7.702, 8.119, 7.349], [9.097, 1.572, 5.042], [2.416, 3.719, 16.671], [2.063, 5.497, 10.107], [4.488, 10.1, 8.012], [6.295, 1.896, 7.154], [0.234, 8.152, 9.554], [1.376, 9.775, 12.483], [5.653, 8.899, 5.837], [4.717, 10.113, 6.402], [10.487, 3.394, 6.344], [3.61, 3.355, 10.019], [2.745, 5.98, 11.541], [2.667, 4.744, 12.589], [4.782, 6.06, 23.958], [1.587, 6.051, 20.05], [5.614, 6.076, 18.563], [6.221, 9.563, 22.432], [0.032, 2.488, 18.27], [6.573, 5.952, 20.297], [4.293, 4.61, 18.943], [7.781, 0.783, 19.859], [2.223, 8.152, 19.48], [0.22, 0.344, 15.381], [6.471, 2.625, 20.305], [9.407, 4.185, 14.342], [2.341, 6.062, 23.907], [0.971, 2.562, 22.426], [10.033, 9.561, 23.958], [5.106, 0.812, 22.14], [2.206, 8.91, 17.601], [5.149, 2.48, 18.61], [10.189, 7.786, 18.729], [10.355, 7.812, 22.144], [5.212, 9.488, 18.674], [5.107, 7.81, 22.145], [2.997, 4.81, 15.636], [10.357, 4.312, 22.142], [0.183, 5.862, 18.52], [2.341, 2.562, 23.9], [6.711, 4.143, 18.193], [8.887, 4.31, 23.535], [6.224, 2.561, 22.436], [7.967, 4.211, 19.831], [10.033, 6.061, 23.958], [8.352, 7.91, 19.868], [4.141, 7.416, 18.664], [5.106, 4.31, 22.144], [2.382, 0.809, 21.944], [4.015, 0.641, 18.272], [0.972, 6.062, 22.432], [2.341, 9.565, 23.905], [3.634, 4.309, 23.532], [7.592, 2.564, 23.914], [7.634, 4.307, 21.951], [5.193, 9.054, 16.62], [2.671, 4.116, 19.955], [7.732, 3.153, 13.425], [7.634, 0.817, 21.951], [3.672, 9.475, 20.034], [7.633, 7.811, 21.95], [4.782, 9.56, 23.956], [3.635, 0.81, 23.53], [1.201, 2.62, 20.236], [6.221, 6.06, 22.434], [9.04, 2.436, 19.755], [3.636, 7.81, 23.534], [7.591, 9.565, 23.905], [6.94, 7.934, 18.392], [2.384, 4.313, 21.946], [1.203, 9.644, 20.327], [8.886, 7.811, 23.534], [10.035, 2.56, 23.955], [10.355, 0.811, 22.14], [1.672, 4.159, 18.157], [3.772, 2.393, 20.086], [4.782, 2.559, 23.958], [9.444, 4.318, 17.998], [3.68, 2.78, 17.094], [2.521, 0.714, 19.819], [7.592, 6.062, 23.907], [1.371, 1.007, 18.181], [8.632, 6.922, 16.337], [2.384, 7.811, 21.95], [0.971, 9.562, 22.43], [8.887, 0.811, 23.534], [7.876, 4.794, 16.132], [6.43, 9.618, 20.335], [4.857, 5.859, 13.667], [6.697, 7.662, 14.184], [2.454, 8.66, 14.596], [2.67, 0.541, 16.244], [6.114, 3.404, 14.561], [1.221, 6.498, 16.954], [3.49, 7.145, 16.072], [9.637, 6.054, 12.551], [2.876, 2.32, 14.483], [0.628, 2.63, 13.903], [9.113, 5.912, 19.999], [4.153, 3.812, 13.888], [1.06, 2.878, 16.268], [1.894, 7.208, 12.211], [8.604, 1.701, 14.597], [0.045, 8.433, 16.339], [6.446, 0.837, 18.348], [8.981, 9.77, 19.789], [6.994, 8.17, 16.09]]}, "structure_after_r2SCAN": {"cell_angstrom": [10.5, 10.5, 29.0], "elements": "Si O O O O O O O O O Si O Si O O Si Si Si O O O O Si O O O O O Si O O Si O O O Si Si O O O O O O O O Si O Si O O Si Si Si O Si Si Si Si O O Si O O Si O O O Si O O Si O O O Hf Hf Hf O O Hf Hf O O O O Hf O O O Hf O O Hf O O O Hf O O Hf Hf Hf O Hf O O O O Hf O Hf O O O Hf Hf O O O O Hf O Hf O Hf O O O O Hf O O O O O O O Hf O O O O Hf Hf Pr O O O O Pr O O Pr Pr O Pr O Zr O O O Pr O O Zr", "tags": "101111111000101100001001001001001111110001001000101111111000110011000111211211111111222211121212121221211221222221112122212122121222112111211222111111111111111111111", "positions_angstrom": [[6.519, 6.682, 13.085], [1.604, 3.578, 8.451], [8.952, 1.675, 9.527], [2.268, 1.83, 11.692], [9.175, 8.1, 11.683], [8.392, 9.623, 9.568], [7.716, 2.032, 11.908], [6.571, 7.036, 11.49], [5.331, 9.001, 10.35], [5.848, 6.997, 8.814], [1.526, 3.075, 6.918], [8.261, 9.441, 5.187], [9.081, 2.202, 11.054], [1.726, 1.472, 6.853], [8.762, 10.069, 15.809], [1.665, 8.489, 13.172], [8.939, 3.014, 5.833], [4.393, 4.19, 6.86], [9.164, 0.213, 7.31], [5.529, 4.785, 5.802], [4.199, 0.843, 10.319], [5.599, 0.946, 6.016], [9.341, 0.075, 5.693], [6.3, 6.602, 16.314], [7.541, 5.536, 7.372], [2.897, 3.779, 6.255], [4.76, 2.787, 12.185], [0.413, 10.182, 5.431], [8.28, 0.438, 8.631], [0.358, 7.87, 13.885], [4.138, 5.215, 8.093], [7.196, 8.347, 5.819], [4.206, 6.562, 10.867], [9.577, 1.704, 17.169], [1.042, 0.298, 9.84], [1.167, 0.644, 11.398], [1.384, 9.322, 9.248], [7.736, 5.576, 13.231], [1.435, 9.415, 7.671], [3.192, 10.084, 5.782], [8.231, 4.339, 5.13], [10.273, 1.322, 11.861], [5.116, 2.912, 7.556], [6.744, 0.899, 8.346], [8.508, 6.938, 9.461], [7.1, 5.345, 5.812], [7.702, 2.66, 6.857], [7.386, 6.855, 8.315], [2.877, 9.026, 9.786], [7.171, 6.848, 5.132], [2.87, 4.481, 9.096], [5.478, 7.39, 10.372], [3.783, 2.219, 11.066], [9.497, 3.721, 11.529], [4.243, 9.909, 9.596], [9.166, 8.305, 10.125], [9.545, 0.999, 15.696], [1.708, 10.411, 6.414], [7.702, 8.119, 7.349], [9.097, 1.572, 5.042], [2.774, 4.003, 16.458], [2.093, 5.526, 10.078], [4.488, 10.1, 8.012], [6.295, 1.896, 7.154], [0.238, 8.277, 9.634], [1.472, 9.86, 12.304], [5.653, 8.899, 5.837], [4.717, 10.113, 6.402], [10.487, 3.394, 6.344], [3.658, 3.392, 9.967], [2.83, 6.023, 11.473], [2.77, 4.828, 12.556], [5.282, 6.423, 23.695], [2.026, 6.406, 19.803], [6.043, 6.415, 18.31], [6.72, 9.926, 22.169], [0.486, 2.821, 18.099], [7.02, 6.317, 20.037], [4.745, 4.939, 18.687], [8.278, 1.146, 19.57], [2.677, 8.481, 19.194], [0.606, 0.658, 15.233], [6.934, 2.979, 20.038], [9.773, 4.446, 14.13], [2.84, 6.425, 23.644], [1.47, 2.926, 22.163], [10.532, 9.925, 23.695], [5.606, 1.176, 21.877], [2.613, 9.242, 17.319], [5.595, 2.838, 18.363], [10.585, 8.13, 18.443], [10.854, 8.176, 21.881], [5.691, 9.849, 18.419], [5.607, 8.174, 21.882], [3.368, 5.096, 15.443], [10.856, 4.676, 21.879], [0.605, 6.206, 18.28], [2.84, 2.926, 23.637], [7.146, 4.486, 17.934], [9.386, 4.674, 23.272], [6.723, 2.925, 22.174], [8.418, 4.57, 19.573], [10.532, 6.425, 23.695], [8.778, 8.278, 19.606], [4.524, 7.692, 18.384], [5.606, 4.674, 21.881], [2.882, 1.173, 21.682], [4.481, 0.984, 18.042], [1.471, 6.426, 22.169], [2.84, 9.929, 23.642], [4.134, 4.673, 23.269], [8.091, 2.928, 23.651], [8.134, 4.671, 21.688], [5.563, 9.395, 16.38], [3.13, 4.463, 19.701], [8.029, 3.366, 13.335], [8.134, 1.181, 21.688], [4.148, 9.788, 19.749], [8.133, 8.175, 21.687], [5.281, 9.924, 23.693], [4.134, 1.174, 23.267], [1.67, 2.967, 19.992], [6.72, 6.424, 22.171], [9.51, 2.819, 19.587], [4.135, 8.174, 23.27], [8.091, 9.929, 23.642], [7.343, 8.284, 18.128], [2.884, 4.677, 21.683], [1.692, 9.992, 20.061], [9.385, 8.175, 23.271], [10.534, 2.924, 23.692], [10.854, 1.175, 21.877], [2.09, 4.498, 17.942], [4.234, 2.747, 19.842], [5.281, 2.923, 23.696], [9.862, 4.647, 17.769], [4.049, 3.084, 16.89], [3.004, 1.05, 19.571], [8.091, 6.426, 23.644], [1.844, 1.365, 17.954], [9.007, 7.255, 16.108], [2.883, 8.175, 21.687], [1.471, 9.925, 22.167], [9.386, 1.175, 23.272], [8.285, 5.146, 15.918], [6.931, 9.962, 20.069], [5.108, 6.061, 13.578], [6.879, 7.984, 13.987], [2.715, 8.83, 14.364], [3.143, 0.802, 16.078], [6.4, 3.604, 14.433], [1.67, 6.822, 16.738], [3.888, 7.422, 15.848], [9.968, 6.148, 12.426], [3.194, 2.544, 14.403], [0.939, 2.798, 13.795], [9.55, 6.277, 19.752], [4.456, 4.008, 13.784], [1.364, 3.241, 16.088], [1.982, 7.284, 12.076], [8.974, 2.036, 14.577], [0.442, 8.74, 16.11], [6.894, 1.18, 18.095], [9.456, 10.118, 19.571], [7.368, 8.49, 15.847]]}, "notes_on_the_results": {"known_limit": "Where our DFT code holds a lanthanide's 4f shell in the core, it uses pslibrary's PAW files with an added f projector. That projector was set by agreement with VASP, so a repeat in VASP isn't wholly independent. "}, "run_times": ["melt and quench of 2 cells with the learned potential PET-MAD, 64 runs (165 atoms): 2,134 to 5,197 s each on 4 vCPUs (AMD EPYC, Intel Xeon).", "r²SCAN relaxation in our DFT code, 128 runs (165 atoms): 143 to 984 s each on 16 vCPUs (AMD EPYC, Intel Xeon).", "HSE06 single point in our DFT code, 4 runs (165 atoms): 661 to 1,002 s each on 16 vCPUs (AMD EPYC, Intel Xeon)."]}